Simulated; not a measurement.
{"formula": "SnTa3Se6", "space_group": "P6_3/mcm", "property": "optical response and colour of a metal", "method": {"name": "r²SCAN", "program": "dft", "known_error": "In our tests on 21 metals, its reflectance near 633 nm missed the measured one by 4 percentage points in the median, but by 19 to 28 in copper, TiN and AuAl₂, and in an earlier test by 38 in VN."}, "notes": ["The spectrum is that of independent particles, without local fields or spin–orbit coupling. The free electrons' damping isn't calculated, but taken as 0.1 eV. The transitions between bands are smeared by 0.1 eV, and their lifetimes, which would smooth peaks and dips, are left out.", "A reflectance is a flat surface's at normal incidence, and the colour is that of its mirror reflection in daylight. They and ε are means over polarisations. The film is free-standing and has that mean ε, and the sunlight is AM1.5G. The sphere is far smaller than the wavelength, and a value for a range is a mean over photon energy. The dip is the lowest clear local minimum from 390 to 750 nm, and its place is only rough.", "The lowest plasmon is taken as the first energy at which ε₁ rises through zero with an ε₂ under 2, or under 5 if that zero is sharp. The strongest peak of energy loss can lie far higher."], "values": {"unscreened_plasma_energy_of_free_electrons_eV": 2.18, "least_unscreened_plasma_energy_over_polarisations_eV": 0.87, "polarisation_of_plasmon_and_onset": "across c", "lowest_plasmon_eV": 0.76, "interband_onset_eV": null, "width_of_clear_window_above_plasmon_eV": 0.45, "reflectance_percent": {"450 nm": 37, "550 nm": 33, "633 nm": 37, "650 nm": 37}, "permittivity_at_633_nm": {"ε1": 10, "ε2": 9.1}, "dip_in_reflectance": {"wavelength_nm": 500, "reflectance_percent": 33}, "interband_ε2": {"0.5 eV": 3.1, "0.75 eV": 1.5, "1 eV": 2.0, "1.25 eV": 1.8, "1.5 eV": 4.9, "2 eV": 8.8, "3 eV": 12, "5 eV": 13}, "colour_CIELAB": {"L*": 65, "a*": 4, "b*": -3, "C*": 5}, "sunlight_absorbed_by_an_opaque_piece_percent": 65, "daylight_through_a_10_nm_film_percent": 44, "width_of_hyperbolic_range_eV": 0.06, "absorption_of_a_small_sphere_in_water_um2_per_um3": {"400 to 700 nm": 8.3, "700 to 1350 nm": 2.1}, "mean_interband_ε2_from_800_to_2500_nm": 2.4}, "structure": {"cell": {"a": 6.034, "c": 15.178}, "sites": [["Sn", "2b", 0, 0, 0], ["Ta", "2a", 0, 0, 0.25], ["Ta", "4c", "1/3", "2/3", 0.25], ["Se", "12k", 0.3368, 0, 0.1412]], "relaxed_in": "r²SCAN", "starting_structure": "a guess, made by putting other elements into another crystal's structure, and relaxing or resizing it with learned potentials"}, "ground_state": {"method": "r²SCAN", "program": "dft", "energy_above_hull_meV_per_atom": 7, "magnetic_order": "none"}, "notes_on_the_results": {"notes": ["The free electrons' plasma energy is 2.18 eV (2.6 across c and 0.9 along c). The plasmon is given for light polarised across c, where the crystal conducts best. With the transitions between bands, the lowest plasmon lies at 0.76 eV, where that polarisation's ε₁ rises through zero and ε₂, with the free electrons' part, is 2.4. With such a loss a zero counts only if its width is under a fifth of its energy, and this one's width is 0.12 eV, which depends on the assumed damping. By axis, the lowest plasmons are: 0.76 eV across c and none under 8 eV (a zero at 0.15 eV is too damped) along c.", "Up to 8 eV, the mean ε₂ of the transitions between bands has local peaks of 8.9 at 1.8 eV, 13 at 3.1 eV and 15 at 4.4 eV. For light polarised across c, the ε₂ of the transitions between bands is already over 1 at 0.3 eV, the lowest energy that is looked at, so no onset is given. But it falls under 1 higher up. Counting only energies below 5 eV, it stays there longest from 0.75 eV, and that stretch ends at 1.21 eV. It stays under 1 from the plasmon up to 1.21 eV, which is a clear window of 0.45 eV.", "At 633 nm, depending on the polarisation, it reflects 38% across c and 35% along c, a contrast of 2 points by the unrounded values.", "Between 0.5 and 5 eV, a small sphere of it in water absorbs with its most prominent peak at 0.70 eV, where its cross-section for each volume is 12 μm² per μm³ and ε is −2.1 + 3.7i for the polarisation that absorbs most. By 5 eV that cross-section has risen further, to 36. The sphere's plasmon needs ε₁ near −3.5 and a small ε₂.", "From 0.53 eV to 0.59 eV the crystal is hyperbolic: ε₁ is negative for one polarisation and positive for another, and in both larger in size than ε₂. The loss matters least at 0.54 eV, where ε is −9.5 + 6.7i across c and 4.7 + 3.1i along c. Its lower end is set by the positive ε₁, and just beyond it ε is 3.3 + 3.7i along c. Its upper end is set by the negative ε₁, and just beyond it ε is −5.8 + 5.9i across c."]}, "run_times": {"this_property": ["r²SCAN single point with independent-particle optics (20 atoms, 147 k-points, 313 bands, k·p interpolation between the k-points): 5.1 min on 4 vCPUs (Intel Xeon)."]}}